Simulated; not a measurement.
{"formula": "Cs2NaInH6", "space_group": "Fm-3m", "property": "elastic stiffness", "method": {"name": "r²SCAN, from the stresses under strains of about 1% with the atoms relaxed, at 0 K", "program": "dft", "known_error": "In our tests of r²SCAN on semiconductors and insulators without moments, the bulk modulus was typically 6% from the measured one (167 crystals), and the shear modulus 4%, mostly too high (57)."}, "notes": ["The constants are the independent ones, in Voigt's notation.", "The first three moduli are a polycrystal's, as Hill's means of Reuss's and Voigt's bounds, and they give the sound speeds and the Debye temperature. The hydrostatic bulk modulus is a single crystal's, in the limit of zero pressure. The minimum conductivity is Cahill's estimate of what vibrations alone would carry in the same solid fully disordered, at high temperature, and isn't the crystal's.", "An elastically stable crystal can still have unstable vibrations.", "The remaining notes are on the crystal's structure and ground state.", "The gap in r²SCAN is typically 20 to 30% too narrow, by our tests."], "structure": {"cell": {"a": 8.855}, "sites": [["Cs", "8c", 0.25, 0.25, 0.25], ["Na", "4a", 0, 0, 0], ["In", "4b", 0.5, 0.5, 0.5], ["H", "24e", 0.277, 0, 0]], "relaxed_in": "r²SCAN", "starting_structure": "a calculated one from the Materials Project"}, "values": {"bulk_modulus_GPa": 23.5, "shear_modulus_GPa": 17.0, "young_modulus_GPa": 41.1, "poisson_ratio": 0.21, "elastically_stable": true, "elastic_constants_GPa": {"C11": 38.3, "C12": 16.1, "C44": 22.7}, "density_g_per_cm3": 3.92, "hydrostatic_bulk_modulus_GPa": 23.5, "bulk_modulus_bounds_GPa": [23.5, 23.5], "shear_modulus_bounds_GPa": [16.0, 18.1], "universal_anisotropy_index": 0.65, "bulk_over_shear_modulus": 1.38, "young_moduli_along_x_y_z_GPa": [28.8, 28.8, 28.8], "linear_compressibilities_along_x_y_z_per_TPa": [14.2, 14.2, 14.2], "longitudinal_sound_speed_km_per_s": 3.43, "transverse_sound_speed_km_per_s": 2.08, "mean_sound_speed_km_per_s": 2.3, "debye_temperature_K": 265, "minimum_lattice_thermal_conductivity_W_per_m_K": 0.63}, "ground_state": {"method": "r²SCAN", "program": "dft", "energy_above_hull_meV_per_atom": 3, "magnetic_order": "none"}, "run_times": {"this_property": ["r²SCAN relaxation in a fixed cell for the elastic constants, 3 runs (10 atoms, 5×5×5 k-mesh): from 8 s (1 step) to 19 s (3 steps) on 4 vCPUs (Intel Xeon), summing to 45 s."]}}